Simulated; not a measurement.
{"formula": "Mg2NbPt3Bi3", "space_group": "Cc", "property": "electric field gradients and quadrupole couplings", "method": {"name": "r²SCAN", "program": "dft", "known_error": "These runs use's own PAW data, which differ from the ground state's."}, "notes": ["Spin–orbit coupling is left out, which can move the gradients at and beside Pt and Bi. In our tests it moved some heavy elements' by next to nothing, and Bi's in Bi₂Se₃ by over half."], "caution": "The crystal's structure or ground state is in some doubt; see the notes after the results.", "structure": {"cell": {"a": 7.892, "b": 13.658, "c": 7.879, "beta": 109.48}, "sites": [["Mg", "4a", 0, 0.0833, 0], ["Mg", "4a", 0.0093, 0.2527, 0.5005], ["Nb", "4a", 0.0089, 0.4178, 0.0046], ["Pt", "4a", 0.3636, 0.4164, 0.123], ["Pt", "4a", 0.3884, 0.2397, 0.6231], ["Pt", "4a", 0.3943, 0.0734, 0.1389], ["Bi", "4a", 0.2436, 0.0847, 0.7579], ["Bi", "4a", 0.2598, 0.2446, 0.2494], ["Bi", "4a", 0.2663, 0.41, 0.7497]], "relaxed_in": "r²SCAN", "starting_structure": "a calculated one from the Open Quantum Materials Database"}, "values": {"sites": {"Mg1": {"Vzz_1e21_V_per_m2": 0.47, "asymmetry": 0.22, "isotope": "25Mg", "quadrupole_coupling_size_MHz": 2.27, "highest_NQR_line_MHz": 0.674}, "Mg2": {"Vzz_1e21_V_per_m2": 0.34, "asymmetry": 0.65, "isotope": "25Mg", "quadrupole_coupling_size_MHz": 1.61, "highest_NQR_line_MHz": 0.453}, "Nb": {"Vzz_1e21_V_per_m2": -0.74, "asymmetry": 0.49, "isotope": "93Nb", "quadrupole_coupling_size_MHz": 5.75, "highest_NQR_line_MHz": 0.939}, "Pt1": {"Vzz_1e21_V_per_m2": 9.8, "asymmetry": 0.15}, "Pt2": {"Vzz_1e21_V_per_m2": 9.53, "asymmetry": 0.23}, "Pt3": {"Vzz_1e21_V_per_m2": 7.29, "asymmetry": 0.7}, "Bi1": {"Vzz_1e21_V_per_m2": 10.5, "asymmetry": 0.78, "Vzz_axis": "at 22° to its shortest bond (to Pt)", "isotope": "209Bi", "quadrupole_coupling_size_MHz": 107, "highest_NQR_line_MHz": 16.9}, "Bi2": {"Vzz_1e21_V_per_m2": -8.16, "asymmetry": 0.19, "Vzz_axis": "at 48° to its shortest bond (to Pt)", "isotope": "209Bi", "quadrupole_coupling_size_MHz": 83.3, "highest_NQR_line_MHz": 13.8}, "Bi3": {"Vzz_1e21_V_per_m2": 13.1, "asymmetry": 0.43, "Vzz_axis": "at 20° to its shortest bond (to Pt)", "isotope": "209Bi", "quadrupole_coupling_size_MHz": 134, "highest_NQR_line_MHz": 21.9}}}, "ground_state": {"method": "r²SCAN", "program": "dft", "energy_above_hull_meV_per_atom": 39, "magnetic_order": "none"}, "notes_on_the_results": {"notes": ["The gradients are for atoms at rest. Vzz is the tensor's principal value of largest size. A coupling is the size of eQVzz/h, for the isotope's tabulated quadrupole moment Q (Stone, IAEA, INDC(NDS)-0833, 2021, and for Bi arXiv:2503.19488). A site's number counts its element's sites in the structure's order.", "By Löwdin's projections in the DFT code, Bi1's p orbital along the axis of Vzz holds 1.24 electrons, and the two across it 1.28 each on average; Bi2's p orbital along the axis of Vzz holds 1.23 electrons, and the two across it 1.28 each on average; Bi3's p orbital along the axis of Vzz holds 1.23 electrons, and the two across it 1.28 each on average. These counts move charge from anions to cations, so they compare only between sites with like neighbours, and to about 0.03 electron. In our tests an imbalance of under 0.2 electron followed the gradient poorly.", "The gradient at Pt1, Pt2 and Pt3 is what is left of large parts that cancel.", "At Mg1, Mg2, Nb, Pt1, Pt2 and Pt3, a coarser mesh of k-points may change the gradient by up to a quarter, or by 0.04 × 10²¹ V/m² where it is small.", "We haven't compared a gradient at Pt1, Pt2 and Pt3 with measurement, so the known error doesn't cover it.", "The remaining notes are on the crystal's structure and ground state.", "The ground state's bands, in r²SCAN, touch or overlap only slightly, and that functional can close a real gap."]}, "run_times": {"this_property": ["r²SCAN single point with electric field gradients (18 atoms, 8×8×8 k-mesh): 99 s on 16 vCPUs (Intel Xeon).", "r²SCAN single point with electric field gradients on a coarser k-mesh as a check (18 atoms, 294 k-points): 2.0 min on 16 vCPUs (Intel Xeon).", "r²SCAN single point (18 atoms, 294 k-points): 2.5 min on 16 vCPUs (Intel Xeon).", "Together these used 99 vCPU-minutes."]}}